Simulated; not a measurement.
{"formula": "MgNb2O6", "space_group": "Pbcn", "property": "point defect", "of": {"defect": "Li on Mg's site"}, "method": {"name": "r²SCAN supercell at one k-point, searched from several starting structures in PBEsol, corrected for its size, and set against HSE06's band edges, with the energies of the states that are stable or nearly so from a larger supercell of 288 atoms", "program": "VASP 6.6.1, with our DFT code for the band edges and the permittivity, and pydefect 0.10.1 for the correction", "known_error": "Twenty-four acceptors' levels were 0.26 eV from measured ones on average, and mostly too deep, and localised holes were up to 0.8 eV too deep; formation energies were 0.5 eV off for Schottky and Frenkel pairs, nearly all in halides, and a like calculation of neutral oxygen vacancies was 0.8 eV off; those tests had no larger supercell, with which 21 acceptors' error fell from 0.22 to 0.16 eV."}, "notes": ["Charges from +3 to −1 were calculated, in a supercell of 144 atoms whose images lie 11.4 Å apart. There, at one mean-value k-point, away from Γ, VASP relaxed 37 defect structures with PBEsol, and then, with r²SCAN, the best at each charge that the defect held. A relaxation stops, often at its first step in the second functional, once it is predicted to gain under 4 meV more in the first or 8 meV in the second, and that gain is counted. One that runs out of steps may have up to 50 meV left. The size correction (after Kumagai and Oba) uses a static permittivity of 14 to 32 by axis.", "The remaining notes are on the crystal's structure and ground state.", "In a wide-gap oxide of Ti, V, Nb, Ta, Mo or W, the gap in r²SCAN is typically 0 to 15% below the measured edge of absorption, by our tests."], "caution": "Some of these results are doubtful; see the notes after them.", "structure": {"cell": {"a": 14.218, "b": 5.716, "c": 5.028}, "sites": [["Mg", "4c", 0, 0.1655, 0.25], ["Nb", "8d", 0.1597, 0.3161, 0.748], ["O", "8d", 0.0793, 0.1154, 0.5904], ["O", "8d", 0.0958, 0.3948, 0.0714], ["O", "8d", 0.2444, 0.375, 0.4202]], "relaxed_in": "r²SCAN", "starting_structure": "a measured one from the Crystallography Open Database"}, "values": {"host_band_gap_eV": 5.2, "stable_charges": null, "transition_levels": [{"charges": "0/-1", "above_valence_band_eV": null, "below_conduction_band_eV": null}], "formation_energy_with_fermi_level_at_valence_band_top_eV": {"0": null, "-1": 3.1}, "formation_energy_with_fermi_level_in_mid_gap_eV": 0.5, "growth_for_these_energies": {"favours_the_defect": "most", "chemical_potentials_from_elements_at_0_K_eV": {"Li": -3.24, "Mg": -5.45}, "in_equilibrium_with": ["O₂ gas at 1000 K and 1 bar", "solid LiNb₃O₈ from the Materials Project", "solid LiNbO₃ from the Materials Project"]}, "unpaired_electrons": {"0": 1, "-1": 0}}, "ground_state": {"method": "r²SCAN", "program": "our DFT code", "energy_above_hull_meV_per_atom": 0, "magnetic_order": "none"}, "notes_on_the_results": {"notes": ["Aligned by the mean electrostatic potential, HSE06's valence-band top lies 0.74 eV below r²SCAN's, and its conduction-band bottom 0.42 eV above r²SCAN's, whose gap is 4.05 eV with the supercell's settings. Unless it is said below, a deep level stays put while those edges move, so its depth changes by that edge's shift.", "With r²SCAN, VASP also relaxed the states that are stable or nearly so in a larger supercell, of 288 atoms whose images lie 15.2 Å apart, and corrected them likewise. That changed their energies by +0.15 eV at +3, +0.14 eV at +2, +0.04 eV at +1, −0.02 eV at 0 with the hole trapped and +0.02 eV at −1. The results include those changes, while the structures, the relaxation that follows a capture and any other state's energy are the first cell's. Counting from the valence-band top, the first cell alone gave (+3/+2) at 0.80 eV; (+2/−1) at 1.10 eV. Not all of that is settled.", "At a charge of −1, it has 6 O at 2.09 to 2.14 Å, where Mg had 6 O at 2.07 to 2.12 Å. At a charge of +1, it has 6 O at 1.97 to 2.19 Å, where Mg had 6 O at 2.07 to 2.12 Å, and 2 O atoms have moved 0.7 Å off their sites, and two O have formed a bond of 1.47 Å. At a charge of +2, with one unpaired electron and 79% of the atoms' spin on two O, it has 4 O at 1.91 to 2.16 Å, where Mg had 6 O at 2.07 to 2.12 Å (of which 2 O are now 2.41 Å away), and lies 0.4 Å off the site, and 2 O atoms have moved 0.8 Å off their sites, and two O have formed a bond of 1.34 Å. At a charge of +3, it has 4 O at 1.85 to 2.06 Å, where Mg had 6 O at 2.07 to 2.12 Å (of which 2 O are now 2.78 to 2.85 Å away), and lies 1.0 Å off the site, and one O atom has moved 1.7 Å off its site, and two O have formed a bond of 1.43 Å.", "The following capture's numbers are only for information, and aren't settled, since the energy of one of its two charges isn't. At a charge of 0 the defect can capture an electron from the conduction-band bottom, which frees 4.57 eV. The atoms then move, by 1.9 amu^½ Å in mass-weighted distance, and give 1.10 eV to phonons, so the emission peaks at 3.47 eV. Of that relaxation, 0.25 eV is the correction for the cell's size, mostly for the ions' polarisation beyond it. The motion and its forces are only those within the cell. By the forces that set off that motion, the phonons' mean energy is 74 meV, and so the Huang–Rhys factor is 15. That makes the band 0.67 eV wide at half its height in the cold, and 0.71 eV at 300 K. The two states' parabolas cross 2.8 eV up, which is the classical barrier to capture without light. Any error in HSE06's gap passes into these energies. This capture is at the level (0/−1), 0.63 eV above the valence-band top and 4.57 eV below the conduction-band bottom. That isn't among the levels above, since the state at a charge of 0 misses being stable by 0.45 eV where it comes nearest. In that state the hole traps itself. 63% of its orbital is on one O, with 8% on one Nb and 6% on another O nearby. The first O's bond to Nb, of 1.80 Å, lengthens by 0.16 Å, its bond to Mg, of 2.05 Å, lengthens by 0.05 Å, and its bond to Li, of 2.09 Å, lengthens by 0.07 Å.", "At a charge of +1, but for the move of the valence-band top to HSE06's, holes are bound hardly more deeply than in the perfect crystal, if at all, and may lie on the host. So that charge isn't counted. The charge 0 misses being stable by 0.45 eV. But its hole is taken to move with the valence-band top from r²SCAN to HSE06, which adds 0.74 eV, while those at +1 aren't, in much the same structure. So it may be stable, and its energy and levels aren't settled. Whether a charge more positive than 0 is stable isn't known, since that turns on an energy that this method can't give.", "These numbers aren't settled, and are only for information. The charges that came out stable are +3, +2, +1 and −1. With the Fermi level at the valence-band top, the formation energy came out at −0.86 eV at a charge of +3, −0.08 eV at +2, 0.94 eV at +1 and 2.47 eV at 0. A localised carrier's energy is from an orbital of the distorted cell without it, and moves with its band edge from r²SCAN to HSE06. Counted from the valence-band top, the runs put the level (+3/+2) at 0.79 eV, the level (+2/+1) at 1.02 eV and the level (+1/−1) at 1.08 eV.", "O₂ is taken as no richer than at 1000 K and 1 bar, and all else is at 0 K. With the Fermi level less than 2.10 eV below the conduction-band bottom its energy is below zero, so it would form until it had pushed the Fermi level back.", "This Li has no valence electron left to give once the defect's charge is −1, so at +1 and +3 the further holes are on the host's atoms. Only the nearest neighbours are listed, so longer bonds may be left out. In such a compound of Nb, HSE06's gap may be too wide as well as too narrow, and the levels' depths err with it. The edges' error also passes into the formation energies of charged states, and of those with a shallow or localised carrier."]}, "run_times": {"this_property": ["Our DFT code, r²SCAN single point (36 atoms, 24 k-points): 10 s on 4 vCPUs (AMD EPYC 9R45).", "Our DFT code, HSE06 single point with band energies (36 atoms, 18 k-points, bands at 6 k-points): 3.7 min on 16 vCPUs (AMD EPYC).", "Our DFT code, r²SCAN single point with band energies (36 atoms, 50 k-points, bands at 4 k-points): 7 s on 16 vCPUs (AMD EPYC).", "Our DFT code, r²SCAN DFPT Γ-point phonons, permittivity and Born charges with their ground state (36 atoms, 24 k-points, further k-points of its own for the field's response): 1.8 min on 16 vCPUs (Intel Xeon).", "pydefect, finite-size charge corrections, 47 runs: 2 to 6 s each on 4 vCPUs, summing to 2.4 min.", "Its runs, timed or not, include those on the perfect crystal, and any on an element, but not those behind its hull of competing phases."]}}